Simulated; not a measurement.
{"formula": "Na3USn2Se6", "space_group": "C2/m", "property": "electric field gradients and quadrupole couplings", "method": {"name": "r²SCAN+rVV10", "program": "dft", "known_error": "In our tests on 74 crystals, none a known magnet or with a U, 83 quadrupole couplings lay typically 10% from the measured ones, but small ones can be far off, and in four salts with nearly degenerate d orbitals Fe's Mössbauer splittings were mostly 1.6 to 3 times too large."}, "notes": ["The gradients are for atoms at rest. Vzz is the tensor's principal value of largest size. A coupling is the size of eQVzz/h, for the isotope's tabulated quadrupole moment Q (Stone, IAEA, INDC(NDS)-0833, 2021). A site's number counts its element's sites in the structure's order.", "Spin–orbit coupling is left out, which can move the gradients at and beside U and Sn. In our tests it moved some heavy elements' by next to nothing, and Bi's in Bi₂Se₃ by over half.", "The gradients are those of the magnetic state, whose order, uneven filling of the orbitals or slight distortion can give a site a gradient or an asymmetry that the structure's symmetry forbids. Where it makes a site's atoms differ, the largest is given. An NQR line leaves out the hyperfine field of that order, which would split it.", "The remaining notes are on the crystal's structure and ground state.", "A partly filled 5f shell has several states in r²SCAN, and a calculation can end in one that is up to 0.1 eV per atom above the lowest, with another gap and another ranking of the magnetic orders.", "The ground state's moments on uranium are the spins alone, without the orbital moments that spin–orbit coupling brings. The real moments on uranium, and their order, may be quite different, or they may vanish.", "r²SCAN puts the filled 5f levels of uranium too high and the empty ones too low, so the real gap may be much wider than r²SCAN's.", "r²SCAN+rVV10 can choose the wrong magnetic order, or give one to a crystal that really has none."], "caution": "The crystal's structure or ground state is in some doubt; see the notes after the results.", "structure": {"cell": {"a": 7.346, "b": 12.732, "c": 7.123, "beta": 110.23}, "sites": [["Na", "2a", 0, 0, 0], ["Na", "4g", 0, 0.3261, 0], ["U", "2d", 0, 0.5, 0.5], ["Sn", "4h", 0, 0.1652, 0.5], ["Se", "4i", 0.2655, 0, 0.7317], ["Se", "8j", 0.2343, 0.3436, 0.7337]], "relaxed_in": "r²SCAN+rVV10", "starting_structure": "a calculated one from the Alexandria database"}, "values": {"sites": {"Na1": {"Vzz_1e21_V_per_m2": 0.62, "asymmetry": 0.57, "Vzz_axis": "towards a neighbouring Se", "isotope": "23Na", "quadrupole_coupling_size_MHz": 1.55, "highest_NQR_line_MHz": 0.815}, "Na2": {"Vzz_1e21_V_per_m2": -0.28, "asymmetry": 0.42, "Vzz_axis": "towards a neighbouring Se", "isotope": "23Na", "quadrupole_coupling_size_MHz": 0.715, "highest_NQR_line_MHz": 0.368}, "U": {"Vzz_1e21_V_per_m2": null}, "Sn": {"Vzz_1e21_V_per_m2": -0.56, "asymmetry": 0.52}, "Se1": {"Vzz_1e21_V_per_m2": -9.39, "asymmetry": 0.06}, "Se2": {"Vzz_1e21_V_per_m2": -8.24, "asymmetry": 0.11}}}, "ground_state": {"method": "r²SCAN+rVV10", "program": "dft", "energy_above_hull_meV_per_atom": 10, "magnetic_order": "antiferromagnetic"}, "notes_on_the_results": {"notes": ["In 10²¹ V/m², Vzz comes out as +9.24 (asymmetry 0.20) at U. That isn't given as a value, since the f shell may be partly filled, and this calculation can't be relied on for which of its orbitals are filled.", "The remaining notes are on the crystal's structure and ground state.", "The ground state's band edges weren't searched for again with spin–orbit coupling, so its gap with that may be too wide."]}, "run_times": {"this_property": ["r²SCAN+rVV10 single point with electric field gradients (24 atoms, 80 k-points, spin-polarised): 3.0 min on 16 vCPUs (Intel Xeon)."]}}